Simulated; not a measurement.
{"formula": "Mg6Rh5", "space_group": "Immm", "property": "Bader charges", "method": {"name": "r²SCAN, with Bader's analysis of the density", "program": "our DFT code", "known_error": "In our tests on over 100 crystals, our DFT code's and VASP's mean charges of an element differed by 0.01 e in the median, and by about 0.3 e at most, in perchlorates, where our DFT code's match a calculation with all the electrons."}, "notes": ["Sites are numbered by element in the order of the structure's list, and are given only where an element's atoms differ by 0.05 e or more.", "A Bader charge is not an oxidation state: in a salt it's usually smaller, and in an alloy it also counts how the atoms share the space.", "Our own script averages the atoms' charges, and gives any maximum of the density on a bond between two like atoms of a non-metal or metalloid to those atoms.", "Electrons between the atoms, as in an electride, count as an atom's unless the density has a maximum there."], "values": {"mean_charges_e": {"Mg": 1.55, "Rh": -1.86}, "charges_of_unlike_sites_e": {"Rh1": -1.89, "Rh2": -1.64, "Rh3": -2.07}, "mean_basin_volumes_Å3": {"Mg": 5.8, "Rh": 28.2}}, "structure": {"cell": {"a": 4.36, "b": 6.197, "c": 13.034}, "sites": [["Mg", "4g", 0, 0.2549, 0], ["Mg", "8l", 0, 0.247, 0.3359], ["Rh", "2b", 0, 0.5, 0.5], ["Rh", "4i", 0, 0, 0.1643], ["Rh", "4j", 0.5, 0, 0.3293]], "relaxed_in": "r²SCAN", "starting_structure": "a calculated one from the Alexandria database"}, "ground_state": {"method": "r²SCAN", "program": "our DFT code", "energy_above_hull_meV_per_atom": 48, "magnetic_order": "none"}, "run_times": {"this_property": ["Our DFT code, r²SCAN single point with Bader charges (11 atoms, 480 k-points): 32 s on 4 vCPUs (AMD EPYC)."]}}